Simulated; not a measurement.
{"formula": "FeSe2", "space_group": "Pnnm", "property": "relaxed structure and ground state", "method": {"name": "PBE+U (U = 3.5 eV on Fe)", "program": "dft", "in_general": "The crystal is relaxed with density functional theory in a plane-wave PAW code, using PBE+U, with spin. That is PBE, a GGA functional, with Dudarev's U of 2.4 eV on V, 2.8 eV on Cr, 3.9 eV on Mn, 3.5 eV on Fe, 3.32 eV on Co, 6.2 eV on Ni, 4.38 eV on Mo and 6.2 eV on W. DFT starts from a learned potential's guess (PET-MAD or PET-OMat) where that lies near the starting structure, and from the starting structure too where the guess goes far. A few collinear magnetic orders are tried wherever a moment survives, and the relaxation keeps the starting symmetry unless such an order, or an order of the orbitals, lowers it. All this is at 0 K, for perfectly ordered crystals, without zero-point energy, spin–orbit coupling or long-range dispersion forces. Each U acts on the metal's d orbitals, made orthogonal to its neighbours' orbitals. The values are those that Wang et al. use (2021, Sci. Rep. 11, 15496), but we refitted V's, Cr's and Fe's to measured enthalpies, since theirs act on other orbitals and are too strong on these. With a U the d electrons can settle in several states, so the DFT code searches for the lowest within the cell. Where its orbitals have less symmetry than the crystal, the atoms are free to follow.", "caveats": ["The U was chosen for oxides and halides, and favours moments. In our tests of r²SCAN+U the alloy FeAl, which has no magnetic order, got 2.7 μB on Fe."]}, "notes": ["The U was chosen for oxides and halides, and favours moments. In our tests of r²SCAN+U the alloy FeAl, which has no magnetic order, got 2.7 μB on Fe."], "caution": "Some of these results are doubtful; see the notes after them.", "structure": {"cell": {"a": 5.162, "b": 6.315, "c": 3.966}, "sites": [["Fe", "2a", 0, 0, 0], ["Se", "4g", 0.185, 0.3829, 0]], "relaxed_in": "PBE+U (U = 3.5 eV on Fe)", "starting_structure": "a measured one from the Crystallography Open Database", "before_relaxation": {"space_group": "Pnnm", "cell": {"a": 4.788, "b": 5.778, "c": 3.582}, "sites": [["Fe", "2a", 0, 0, 0], ["Se", "4g", 0.2148, 0.3692, 0]]}}, "values": {"volume_Å3_per_atom": 21.55, "density_g_per_cm3": 5.49, "band_gap_eV": 0.0, "magnetic_order": "antiferromagnetic", "net_spin_moment_μB_per_formula_unit": 0.0, "largest_atomic_spin_moment_μB": 3.43}, "measured": ["Measured at 198 K: a = 4.788 Å, b = 5.778 Å and c = 3.582 Å (Lavina et al., Crystals, 2018; COD 9017436). The relaxed volume is 30.5% larger. In the measured cell, the relaxed fractional coordinates put every atom within 0.17 Å of its measured place. One Fe atom's nearest neighbours in the measured crystal include Se at 2.38 Å, and in the relaxed one those two lie 2.67 Å apart."], "notes_on_the_results": {"notes": ["Relaxed FeSe₂: space group Pnnm, 6 atoms in the primitive cell, 21.55 Å³ per atom, 5.49 g/cm³", "Neighbours: Fe has 6 Se (2 at 2.60 and 4 at 2.67 Å) [FeSe₆ octahedron, angles 84 to 96°]. Se has 1 Se at 2.42 Å and 3 Fe (1 at 2.60 and 2 at 2.67 Å). The shortest Fe–Fe distance is 3.97 Å.", "Formation energy: not given, since in PBE+U it is measured from an energy of Fe fitted to oxides and halides, which may not hold here. In our tests in r²SCAN+U such fitted energies put FeS₂, MoS₂, VN, WC and NiAl 0.3 to 0.6 eV per atom above their measured enthalpies.", "Energy above competing phases: not given, for the same reason.", "Magnetism: antiferromagnetic, with no net moment. Spins are parallel out to 3.97 Å, and opposed in all of the Fe–Fe pairs at 4.53 Å and in none at 5.16 Å. The spins form alternating (010) layers, 3.2 Å apart. The moments within atomic spheres, whose radii are about 0.4 of each atom's shortest bond and so grow with it, are Fe ±3.43 μB.", "This is the lowest state found from 17 collinear starts. On one structure close to the final one, rougher runs with fewer k-points give the states these energies in meV per Fe, by the share of Fe–Fe pairs that are opposed: this order (none at 3.97 Å, all at 4.53 Å and none at 5.16 Å), −123; all at 3.97 Å, half at 4.53 Å and none at 5.16 Å, −96; all at 3.97 Å, half at 4.53 Å and all at 5.16 Å, −90; none at 3.97 Å, half at 4.53 Å and all at 5.16 Å, −76; parallel, 0. With each relaxed and with the full k-points, this state lies 116 meV per Fe below parallel spins. The list leaves out further states, from −78 up.", "Occupations of the d shells' natural orbitals, out of 1 for each spin, with U = 3.5 eV on Fe: Fe, majority 1.00, 0.99 × 3, 0.98 and minority 0.95, 0.21, 0.20, 0.06, 0.03.", "These electrons may settle in several states, and this is the lowest that a search found in this cell.", "Band gap (PBE+U): none, as the valence and conduction bands overlap, by at least 0.29 eV. The density of states at the Fermi level, averaged over about 0.1 eV, is 0.05 per eV per atom."], "on_the_method": {"caveats": ["Formation energy: not given, since in PBE+U it is measured from an energy of Fe fitted to oxides and halides, which may not hold here. In our tests in r²SCAN+U such fitted energies put FeS₂, MoS₂, VN, WC and NiAl 0.3 to 0.6 eV per atom above their measured enthalpies."]}}, "run_times": {"this_calculation": ["PBE+U single point, 37 runs: from 2 s (6 atoms, 60 k-points, light settings) to 3.8 min (12 atoms, 160 k-points, spin-polarised, light settings) on 4 vCPUs, summing to 28 min.", "PBE+U search for the lowest filling of the orbitals, 3 runs (6 atoms, spin-polarised, light settings): from 4 s (24 k-points) to 61 s (36 k-points) on 4 vCPUs (AMD EPYC), summing to 86 s.", "PBE+U relaxation (6 atoms, 200 k-points, 8 steps): 31 s on 4 vCPUs (AMD EPYC).", "PBE+U relaxation, 5 runs (6 atoms, spin-polarised): from 17 s (280 k-points, 2 steps) to 5.0 min (400 k-points, 9 steps) on 16 vCPUs (AMD EPYC), summing to 7.7 min.", "PBE+U relaxation, with its SCF unconverged (6 atoms, 400 k-points, spin-polarised): 59 s on 16 vCPUs (AMD EPYC).", "PBE+U single point with band energies, 2 runs (6 atoms, 672 k-points, spin-polarised): 12 s (bands at 20 k-points) and 21 s (bands at 452 k-points) on 16 vCPUs (AMD EPYC).", "Together these used 4.5 vCPU-hours."]}}